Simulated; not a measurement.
{"formula": "Cr2Se3", "space_group": "P-1", "property": "electric field gradients and quadrupole couplings", "method": {"name": "r²SCAN", "program": "dft", "known_error": "In our tests on 74 crystals, none a known magnet or with a U, 83 quadrupole couplings lay typically 10% from the measured ones, but small ones can be far off, and in four salts with nearly degenerate d orbitals Fe's Mössbauer splittings were mostly 1.6 to 3 times too large."}, "notes": ["The gradients are for atoms at rest. Vzz is the tensor's principal value of largest size. A coupling is the size of eQVzz/h, for the isotope's tabulated quadrupole moment Q (Stone, IAEA, INDC(NDS)-0833, 2021). A site's number counts its element's sites in the structure's order.", "The gradients are those of the magnetic state, whose order, uneven filling of the orbitals or slight distortion can give a site a gradient or an asymmetry that the structure's symmetry forbids. Where it makes a site's atoms differ, the largest is given. An NQR line leaves out the hyperfine field of that order, which would split it.", "The remaining notes are on the crystal's structure and ground state.", "r²SCAN can give a metal moments that are too large, or that the real one lacks, and can choose the wrong order.", "r²SCAN's large moments on Cr made several metals' volumes over 5% too large in our tests."], "caution": "The crystal's structure or ground state is in some doubt; see the notes after the results.", "values": {"sites": {"Cr1": {"Vzz_1e21_V_per_m2": 1.95, "asymmetry": 0.12, "Vzz_axis": "towards a neighbouring Se", "isotope": "53Cr", "quadrupole_coupling_size_MHz": 7.06, "highest_NQR_line_MHz": 3.54}, "Cr2": {"Vzz_1e21_V_per_m2": 0.86, "asymmetry": 0.38, "Vzz_axis": "at 15° to its shortest bond (to Se)", "isotope": "53Cr", "quadrupole_coupling_size_MHz": 3.12, "highest_NQR_line_MHz": 1.6}, "Cr3": {"Vzz_1e21_V_per_m2": -1.32, "asymmetry": 0.2, "Vzz_axis": "at 59° to its shortest bond (to Se)", "isotope": "53Cr", "quadrupole_coupling_size_MHz": 4.78, "highest_NQR_line_MHz": 2.41}, "Cr4": {"Vzz_1e21_V_per_m2": -1.33, "asymmetry": 0.3, "Vzz_axis": "towards a neighbouring Se", "isotope": "53Cr", "quadrupole_coupling_size_MHz": 4.81, "highest_NQR_line_MHz": 2.44}, "Se1": {"Vzz_1e21_V_per_m2": 7.51, "asymmetry": 0.33}, "Se2": {"Vzz_1e21_V_per_m2": 6.7, "asymmetry": 0.37}, "Se3": {"Vzz_1e21_V_per_m2": -4.59, "asymmetry": 0.41}, "Se4": {"Vzz_1e21_V_per_m2": 7.14, "asymmetry": 0.38}, "Se5": {"Vzz_1e21_V_per_m2": -9.06, "asymmetry": 0.33}, "Se6": {"Vzz_1e21_V_per_m2": 5.9, "asymmetry": 0.61}}}, "structure": {"cell": {"a": 6.961, "b": 7.308, "c": 8.612, "alpha": 89.61, "beta": 75.84, "gamma": 73.88}, "sites": [["Cr", "2i", 0.0266, 0.2502, 0.0016], ["Cr", "2i", 0.3201, 0.4072, 0.653], ["Cr", "2i", 0.3309, 0.6699, 0.1698], ["Cr", "2i", 0.3429, 0.9253, 0.657], ["Se", "2i", 0.0433, 0.9773, 0.1884], ["Se", "2i", 0.0568, 0.4941, 0.1931], ["Se", "2i", 0.2823, 0.1764, 0.4686], ["Se", "2i", 0.2913, 0.6818, 0.4713], ["Se", "2i", 0.3761, 0.6515, 0.8595], ["Se", "2i", 0.3955, 0.1527, 0.8521]], "relaxed_in": "r²SCAN", "starting_structure": "a calculated one from the Alexandria database"}, "ground_state": {"method": "r²SCAN", "program": "dft", "energy_above_hull_meV_per_atom": 8, "magnetic_order": "ferromagnetic"}, "notes_on_the_results": {"notes": ["By Löwdin's projections, Cr1's d orbitals hold 4.75 electrons, and dxy + dx²−y² − (dxz + dyz)/2 − dz² is +0.05, with z along the axis of Vzz; Cr3's d orbitals hold 4.74 electrons, and dxy + dx²−y² − (dxz + dyz)/2 − dz² is −0.05, with z along the axis of Vzz; Cr4's d orbitals hold 4.75 electrons, and dxy + dx²−y² − (dxz + dyz)/2 − dz² is −0.04, with z along the axis of Vzz. These counts move charge from anions to cations, so they compare only between sites with like neighbours, and to about 0.03 electron. A positive imbalance makes Vzz more positive, but uneven p orbitals, which aren't counted, often outweigh it.", "At Se1, Se2, Se3, Se4, Se5 and Se6, a coarser mesh of k-points may change the gradient by up to a quarter, or by 0.04 × 10²¹ V/m² where it is small.", "The remaining notes are on the crystal's structure and ground state.", "The crystal lies 8 meV per atom above another structure of this formula, a measured one (COD 1527062) in space group R-3.", "The ground state's bands, in r²SCAN, touch or overlap only slightly, and that functional can close a real gap."]}, "run_times": {"this_property": ["r²SCAN single point with electric field gradients, 2 runs (20 atoms, spin-polarised): 2.3 min (245 k-points) and 12 min (486 k-points) on 16 vCPUs (AMD EPYC).", "r²SCAN single point (20 atoms, 320 k-points, spin-polarised): 3.5 min on 16 vCPUs (AMD EPYC).", "Together these used 4.7 vCPU-hours."]}}